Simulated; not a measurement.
{"step": "Hf(cyclo[CCHCHCHCH])* → Hf* + cyclo[CCHCHCHCH]*", "face": "HfN(100)", "about": "Part of a network of reactions for the thermal atomic layer deposition of HfN on itself. The slab was cut from the crystal at rev-vdW-DF2's lattice (a = 4.529 Å), and is 6.9 Å thick, with its lowest 50% of atoms held and Hf and N outermost. In rev-vdW-DF2 it had the lowest surface energy of 6 endings with the film's own formula, of 6 low-index faces that aren't polar, each in its smallest cell. In rev-vdW-DF2's tests of this slab with Cl, CO and an adatom, a finer k-mesh than the energies' moved an energy of adsorption by up to 0.02 eV (1.1%), a wider cell (where the site was the same) by 0.01 eV (0.6%), and more held layers by 0.07 eV (3.0%), where the percentages are of those energies' mean size. Its low work function can bring the program's warning of density in the vacuum, but 7.5 Å more vacuum moved the energies of NH₃, NH₂ and Br by at most 0.001 eV (0.1% of their binding). Vibrations are taken on a rigid slab, so by the reduced mass the stretch of a bond to one of its N, other than H's, can be a quarter or more too low.", "method": "Plane-wave PAW DFT in our DFT code. rev-vdW-DF2 made the structures and vibrations, from starts that learned potentials proposed, and r²SCAN+rVV10, optB88-vdW and RPBE are single points on those structures. optB88-vdW is close kin to rev-vdW-DF2, so their agreement shows little, and RPBE has no dispersion, so it binds large fragments too weakly. A star marks what is adsorbed. Each fragment is alone in its cell on a clean face, where a film that grows is crowded and rough. Energies are electronic, with no zero-point energy unless they say so. The slab is Hf40N40, with its lowest 40 atoms held, in a cell of 1.03 nm² by 25 Å, with a dipole correction. Its k-mesh is 2×2 shifted for structures and 3×3 for energies, which are extrapolated from a Gaussian smearing of 0.2 eV. Each energy had a search for lower electronic states. rev-vdW-DF2's also tested for a magnet, and the other methods have spin only where it found one. Wavenumbers are with the slab held still, so by the reduced mass the stretch of a bond to one of its atoms is too low, by up to about half where that atom is much the lighter. Reactants and products are each at their lowest found, and apart, from runs that aren't among those timed here. Atoms count as bonded within 1.22 times the sum of their covalent radii plus 0.1 Å, and hollows of different stacking aren't told apart.", "search": "The learned potential PET-MAD began 32 scans, and refined the lowest. Another learned potential climbed from 32 copies of the lowest tops. DFT tried 2 of the lowest paths, and a lower one may exist. Moves between sites and conformers are taken to be faster than the step. One calculator jumped between all these structures, which is the likely cause of any warning on its trajectory's energy.", "known_errors": ["Against 15 barriers of small molecules on Ru, Rh, Ir and NiAl, derived from measurements (three are those of functionals that match molecular beams, one of them RPBE), the mean absolute error was 0.41 eV (46% of the mean size) in rev-vdW-DF2, 0.50 (55%) in r²SCAN+rVV10, 0.35 (39%) in optB88-vdW and 0.16 (18%) in RPBE. On average rev-vdW-DF2 put the 7 from the gas 0.56 eV (77%) too low, the 5 splittings on the surface 0.29 eV (31%) too low and the 3 recombinations 0.28 eV (22%) too high. In rev-vdW-DF2, 29 differences between them of over 0.2 eV (0.87 on average) were 58% off, and 86% had the right sign. So rev-vdW-DF2 missed our pass mark (0.2 eV and 25%, with differences under 50% off and 85% right in sign). RPBE met it. Trends between faces are barely tested. No measured case had a halogen, a precursor or a large ligand, or was on Mo or a silicide.", "In all 26 whole reactions that were checked against tabulated enthalpies (of metal halides, carbonyls and RuO₄), all four methods put the way from the gaseous precursor to the film too far uphill, by a mean 1.6 to 1.9 eV a molecule (47% to 57% of the mean size). Their spread doesn't show this error, and how it's shared among the steps is unknown.", "A random 162 steps were searched again on PET-MAD alone, about three times as hard and from another seed. In rev-vdW-DF2 its top was over 0.1 eV lower (about 14% of a typical barrier) in 24, and that much higher in 11. Only 10 of the lower ones were converged saddles that lead to the products, and those were at most 0.5 eV lower.", "As a test of the program alone, VASP made r²SCAN+rVV10 single points on the same structures for 1099 steps of smaller fragments without spin. Its barriers differed from our DFT code's by a mean 0.004 eV (0.6% of their mean size), and by at most 0.03."], "outcome": "The top is a saddle that was converged on DFT's forces, with a negative curvature along its mode. DFT relaxations from its two sides gave the structures before and after it. Those could stop at 0.05 eV/Å, so either may be a shelf and no true minimum. It's the highest point of a path of several stages, not all of which DFT followed.", "top_above_the_reactants_eV": {"rev-vdW-DF2": 1.96, "r²SCAN+rVV10": 1.97, "optB88-vdW": 1.86, "RPBE": 2.41, "range": "0.55 eV, 27% of their mean size (0.11 eV without RPBE)"}, "reaction_energy_eV": {"rev-vdW-DF2": 1.5, "r²SCAN+rVV10": 1.47, "optB88-vdW": 1.38, "RPBE": 1.81, "range": "0.43 eV, 28% of their mean size (0.12 eV without RPBE)", "signs": "agree"}, "rates": {"about": "By transition-state theory, at kT/h over the highest in free energy of the top and the two sides, with no tunnelling, diffusion or count of equivalent paths. Where two fragments meet, a constant is per site, and is to be multiplied by both coverages. The adsorbate's atoms vibrate harmonically on a rigid slab, with imaginary modes and those under 50 cm⁻¹ raised to that, which understates the entropy of what is loosely bound.", "°C": [200, 300, 400], "forward": {"rev-vdW-DF2_zero_point_change_to_the_top_eV": -0.08, "rev-vdW-DF2_prefactor_over_the_top_at_300_°C_per_s": "3.1e+12", "log10_rate_constant_per_s": {"rev-vdW-DF2": [-7.5, -4.0, -1.5], "r²SCAN+rVV10": [-7.6, -4.1, -1.6], "optB88-vdW": [-6.5, -3.1, -0.8], "RPBE": [-12.3, -7.9, -4.8], "range": [5.8, 4.8, 4.0], "range_without_RPBE": [1.1, 1.0, 0.8]}}, "backward": {"rev-vdW-DF2_zero_point_change_to_the_top_eV": -0.03, "rev-vdW-DF2_prefactor_over_the_top_at_300_°C_per_s": "1.7e+12", "log10_rate_constant_per_s": {"rev-vdW-DF2": [7.7, 8.5, 9.0], "r²SCAN+rVV10": [7.2, 8.1, 8.7], "optB88-vdW": [7.4, 8.2, 8.8], "RPBE": [6.2, 7.3, 8.0], "range": [1.5, 1.2, 1.0], "range_without_RPBE": [0.5, 0.4, 0.3]}}}, "in_rev-vdW-DF2": {"apart": {"Hf(cyclo[CCHCHCHCH])*": "Hf to 4 Hf and 1 N; C to 1 Hf", "Hf*": "Hf to 4 Hf and 1 N", "cyclo[CCHCHCHCH]*": "C to 1 Hf (×3)"}, "along_the_path": {"before": {"eV_against_the_top_on_the_structures_mesh": -1.5, "parting_Hf1–C2_Å": 2.23, "bonded": "Hf to 4 Hf and 1 N; C to 1 Hf"}, "top": {"eV_against_the_top_on_the_structures_mesh": 0.0, "parting_Hf1–C2_Å": 4.13, "bonded": "Hf to 4 Hf and 1 N; C to 2 Hf; C to 1 Hf (×4)"}, "after": {"eV_against_the_top_on_the_structures_mesh": -0.4, "parting_Hf1–C2_Å": 5.01, "bonded": "Hf to 4 Hf and 1 N; C to 1 Hf (×3)"}}, "at_the_top": {"bonds_to_the_slab_Å": {"Hf1–N(s)": [2.09], "Hf1–Hf(s)": [3.02, 3.06, 3.09, 3.11], "C2–Hf(s)": [2.42, 2.69], "C3–Hf(s)": [2.57], "C5–Hf(s)": [2.7], "C7–Hf(s)": [2.73], "C9–Hf(s)": [2.66]}, "own_bonds_Å": {"C2–C3": 1.44, "C3–C5": 1.43, "C5–C7": 1.43, "C2–C9": 1.45, "C7–C9": 1.43}, "bader_charge_e": -1.03, "bader_charges_e": {"Hf1": 0.27, "C2": -0.47, "C3": -0.22, "C5": -0.21, "C7": -0.19, "C9": -0.22}, "work_function_eV": {"clean": 2.87, "with_it": 3.21}, "d_band_centre_of_the_bonded_atoms_when_clean_eV": 1.44, "moment_of_the_cell_μB": 1.24, "largest_move_of_a_slab_atom_Å": 0.28, "wavenumbers_cm-1": "60i 70 76 113 135 145 220 260 302 571 611 683 703 742 765 792 822 974 983 1023 1059 1108 1241 1295 1339 1363 2845 3035 3043 3061", "structure_Å": "Hf1 0.00 0.00 2.01; C2 -2.59 -3.22 2.07; C3 -1.21 -3.52 2.28; H4 -0.39 -2.78 2.37; C5 -0.99 -4.92 2.47; H6 -0.09 -5.39 2.87; C7 -2.28 -5.53 2.48; H8 -2.48 -6.54 2.85; C9 -3.24 -4.50 2.27; H10 -4.32 -4.65 2.39; Hf(s) -1.10 -2.18 0.09; Hf(s) 1.01 1.95 -0.05; Hf(s) -2.08 0.91 -0.05; Hf(s) 2.01 -1.15 -0.04; N(s) -0.03 -0.12 -0.07; Hf(s) -3.99 -3.15 0.10; Hf(s) -0.06 -5.16 -0.05; Hf(s) -3.05 -6.16 -0.06"}}, "run_times": ["a search for a fragment's poses with the learned potential PET-MAD (90 atoms): 484 s on 16 vCPUs (AMD EPYC).", "a search for a step's saddles with the learned potential PET-MAD (90 atoms): 1,086 s on 16 vCPUs (Intel Xeon).", "rev-vdW-DF2 search for a saddle and its ends in our DFT code, with the learned potential PET-MAD choosing the steps, 2 runs (90 atoms): 961 to 2,095 s each on 16 vCPUs (AMD EPYC, Intel Xeon).", "rev-vdW-DF2 relaxation of a slab in our DFT code (80 atoms): 41 s on 16 vCPUs (AMD EPYC).", "rev-vdW-DF2 single point on a slab in our DFT code, with a search for lower electronic states, 3 runs (80 to 90 atoms): 50 to 641 s each on 16 vCPUs (AMD EPYC, Intel Xeon).", "r²SCAN+rVV10 single point on a slab in our DFT code, with a search for lower electronic states, 2 runs (80 to 90 atoms): 185 to 1,564 s each on 16 vCPUs (AMD EPYC).", "optB88-vdW single point on a slab in our DFT code, with a search for lower electronic states, 2 runs (80 to 90 atoms): 68 to 571 s each on 16 vCPUs (AMD EPYC, Intel Xeon).", "RPBE single point on a slab in our DFT code, with a search for lower electronic states, 2 runs (80 to 90 atoms): 60 to 452 s each on 16 vCPUs (AMD EPYC).", "searches for saddles and their ends with a learned potential, and not DFT (90 atoms): 32 s on one shared H100.", "rev-vdW-DF2 force constants of an adsorbate by finite differences in our DFT code, 2 runs (90 atoms): 1,134 to 1,251 s each on 16 vCPUs (AMD EPYC)."]}